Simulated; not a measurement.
{"formula": "Ag", "space_group": "Fm-3m", "property": "surface energy and work function", "of": {"face": "(1 0 0)", "termination": "Ag, with Ag at 2.05 Å beneath it as cut"}, "method": {"name": "r²SCAN on a slab", "program": "dft", "known_error": "In our r²SCAN tests, work functions were 0.2 eV too low on average and up to 0.7 (37 faces of 16 crystals), and five elements' mean surface energies within 21% of measurement; compounds' are untested."}, "notes": ["The surface stress is rough: in our test on one face of a metal, it went from 0.8 to 1.9 N/m with the mesh and the thickness.", "The cut breaks 47.5 Ag–Ag (2.90 Å) bonds per nm², for the two new faces together.", "The slab is bare and stoichiometric. A learned potential (PET-OMat) chose its cut and starting positions, from which r²SCAN relaxed it. A reconstruction may have been missed, and no other thickness was tried."], "values": {"surface_energy_J_per_m2": 1.01, "work_function_eV": 4.22, "tensile_surface_stress_averaged_over_directions_N_per_m": 1.2, "outer_atoms_move_out_from_slab_middle_A": {"Ag": -0.04}}, "measured": ["The measured work function is 4.27 eV, by ultraviolet photoelectron spectroscopy, on a polycrystalline foil (Wei et al., arXiv:1105.2853, 2011).", "The measured work function is 4.38 eV, on the (100) face, from the secondary-electron cut-off, on a single crystal (Krajňák et al., arXiv:2312.08233, 2023).", "The measured work function is 4.1 ± 0.15 eV, on the (110) face (quoted by Patra et al., arXiv:1702.08515, 2017).", "The measured work function is 4.48 eV, on the (111) face, from the secondary-electron cut-off, on a single crystal (Krajňák et al., arXiv:2312.08233, 2023).", "A measured value depends on the face, and on how clean and flat the surface was.", "Measured on Ag (Fm-3m): mean surface energy 1.14 J/m².", "Measured on Ag (Fm-3m): mean surface energy 1.14 J/m² (crystal-vapour).", "Measured on Ag (Fm-3m): mean surface energy 1.12 J/m² (at the melting point).", "Measured: work function 4.64 eV (fcc, single crystal, (100) face).", "Measured: work function 4.28 eV (single crystal, (100) face).", "Measured: work function 4.6 eV ((100) face)."], "structure": {"cell": {"a": 4.105}, "sites": [["Ag", "4a", 0, 0, 0]], "relaxed_in": "r²SCAN", "starting_structure": "a measured one from the Crystallography Open Database", "slab": {"atoms": 8, "thickness_A": 16.4, "surface_cell": {"a": 2.9, "b": 2.9, "gamma": 90.0}}}, "ground_state": {"method": "r²SCAN", "program": "dft", "energy_above_hull_meV_per_atom": 0, "magnetic_order": "none"}, "run_times": {"this_property": ["The learned potential PET-OMat, screening and relaxations of candidate slabs, 3 runs (at most 112 atoms): from 15 s (1 face) to 35 s (7 faces) on 16 vCPUs (AMD EPYC), summing to 77 s.", "r²SCAN relaxation in a fixed cell, 2 runs (169 k-points, cell with vacuum): 13 s (7 atoms, 2 steps) and 52 s (8 atoms, 3 steps) on 4 vCPUs (Intel Xeon).", "r²SCAN relaxation in a fixed cell, 2 runs (cell with vacuum, 3 steps): 34 s (11 atoms, 117 k-points) and 2.4 min (22 atoms, 65 k-points) on 16 vCPUs (Intel Xeon).", "r²SCAN single point, 6 runs: from 8 s (7 atoms, 361 k-points, cell with vacuum) to 71 s (11 atoms, 266 k-points, cell with vacuum) on 4 vCPUs (Intel Xeon), summing to 2.9 min.", "r²SCAN single point, 2 runs: 15 s (2 atoms, 5,985 k-points) and 55 s (22 atoms, 133 k-points, cell with vacuum) on 16 vCPUs.", "Together these used 1.7 vCPU-hours.", "These runs were for 4 cuts of its faces together."]}}